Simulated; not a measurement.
{"formula": "Cu3POSe3", "space_group": "Cm", "property": "Seebeck coefficient against doping and temperature", "of": {"carriers": "holes"}, "method": {"name": "Boltzmann equation at a constant relaxation time, on r²SCAN's bands with spin–orbit coupling", "program": "The DFT code and BoltzTraP2 26.3.1", "known_error": "In our tests on 18 doped crystals with gaps under 1 eV in r²SCAN, it missed 76 measured coefficients by 24 μV/K in the median, and nine in ten by under 100."}, "notes": ["BoltzTraP2 interpolated the bands from 335 k-points that symmetry leaves distinct, and misses further points near the edges by about 1 meV.", "The undoped values hang on the gap, and the coefficient above all on the assumption that electrons and holes have the same relaxation time. At 300 K they hold only for a perfect crystal, since a real one's defects can outnumber so few carriers.", "Each mass is that of one parabolic band with as many holes and the same conductivity or Seebeck coefficient. Those are of the holes alone, and count the undoped crystal's own among them.", "The values without an axis are for grains of all orientations side by side. In so low a symmetry the axes are the conductivity's principal ones, which are found anew at each doping and temperature.", "While one sign of carrier conducts, the coefficient depends on how the relaxation time changes with energy, and not on its length. The second set of values has scattering in proportion to the density of states, which in doped crystals missed measurements by more, nearly always falling short, and sometimes had the wrong sign.", "Doping only moves the Fermi level in the static crystal's bands, which is crude at 10²¹ per cm³. Phonon drag and polarons are left out, and whether the crystal can be so doped or so heated isn't calculated.", "The remaining notes are on the crystal's structure and ground state.", "r²SCAN binds monovalent Cu in oxides too weakly against divalent Cu and the metal, by about 0.1 eV for each Cu atom in our test against measurement. So it makes Cu₂O unstable against CuO and Cu, though the real one is stable.", "r²SCAN puts Cu's and Ag's filled d levels too high, so such a compound's gap is typically 0.6 to 1.1 eV too narrow, and can close."], "caution": "Some of these results are doubtful; see the notes after them.", "values": {"net_doping_per_cm3": [1e+18, 1e+19, 1e+20, 1e+21], "seebeck_coefficient_microvolt_per_K": {"300 K": [452, 258, 100, 36], "600 K": [437, 356, 178, 70], "900 K": [-80, 310, 235, 97]}, "seebeck_coefficient_with_scattering_by_density_of_states_microvolt_per_K": {"300 K": [394, 203, 55, 0], "600 K": [170, 284, 111, 8], "900 K": [-228, 107, 153, 21]}, "seebeck_coefficient_by_axis_microvolt_per_K": {"best conducting": {"300 K": [454, 261, 104, 41], "600 K": [444, 363, 185, 77], "900 K": [-89, 316, 244, 104]}, "second": {"300 K": [448, 255, 97, 25], "600 K": [487, 350, 169, 49], "900 K": [-231, 358, 220, 74]}, "third": {"300 K": [447, 254, 93, 36], "600 K": [310, 343, 166, 73], "900 K": [122, 195, 226, 109]}}, "conductivity_over_relaxation_time_1e18_per_ohm_m_s": {"300 K": [0.042, 0.42, 3.8, 26], "600 K": [0.043, 0.37, 3.5, 25], "900 K": [0.24, 0.38, 3.1, 23]}, "conductivity_over_relaxation_time_by_axis_1e18_per_ohm_m_s": {"best conducting": {"300 K": [0.068, 0.68, 6.4, 50], "600 K": [0.072, 0.63, 6.0, 48], "900 K": [0.42, 0.67, 5.5, 44]}, "second": {"300 K": [0.04, 0.4, 3.5, 20], "600 K": [0.037, 0.34, 3.1, 18], "900 K": [0.16, 0.31, 2.7, 16]}, "third": {"300 K": [0.017, 0.17, 1.5, 8.2], "600 K": [0.019, 0.14, 1.3, 8.1], "900 K": [0.14, 0.16, 1.1, 7.8]}}, "undoped_seebeck_coefficient_microvolt_per_K": {"300 K": -373, "600 K": -212, "900 K": -158}, "undoped_seebeck_coefficient_with_scattering_by_density_of_states_microvolt_per_K": {"300 K": -742, "600 K": -389, "900 K": -252}, "undoped_seebeck_coefficient_by_axis_microvolt_per_K": {"best conducting": {"300 K": -362, "600 K": -213, "900 K": -169}, "second": {"300 K": -574, "600 K": -380, "900 K": -295}, "third": {"300 K": -161, "600 K": 9, "900 K": 61}}, "undoped_conductivity_over_relaxation_time_1e18_per_ohm_m_s": {"300 K": 7.8e-05, "600 K": 0.027, "900 K": 0.25}, "undoped_conductivity_over_relaxation_time_by_axis_1e18_per_ohm_m_s": {"best conducting": {"300 K": 0.00012, "600 K": 0.044, "900 K": 0.45}, "second": {"300 K": 6e-05, "600 K": 0.02, "900 K": 0.18}, "third": {"300 K": 5e-05, "600 K": 0.015, "900 K": 0.13}}, "undoped_carriers_of_each_sign_per_cm3": {"300 K": 520000000000000.0, "600 K": 2.1e+17, "900 K": 2.5e+18}, "fermi_level_below_the_valence_band_top_eV": {"300 K": [-0.07, -0.01, 0.09, 0.35], "600 K": [-0.2, -0.08, 0.06, 0.33], "900 K": [-0.28, -0.18, 0.01, 0.3]}, "conductivity_mass_in_electron_masses": {"300 K": [0.67, 0.68, 0.74, 1.1], "600 K": [0.76, 0.76, 0.81, 1.1], "900 K": [0.87, 0.87, 0.91, 1.2]}, "seebeck_mass_in_electron_masses": {"300 K": [0.72, 0.73, 0.78, 1.2], "600 K": [0.8, 0.8, 0.85, 1.2], "900 K": [0.9, 0.9, 0.94, 1.2]}, "highest_power_factor_over_relaxation_time_1e10_W_per_m_K2_s": {"300 K": 3.9, "600 K": 12, "900 K": 23}, "doping_at_that_power_factor_per_cm3": {"300 K": 6e+19, "600 K": 6e+20, "900 K": 6e+20}, "seebeck_coefficient_at_that_power_factor_microvolt_per_K": {"300 K": 128, "600 K": 85, "900 K": 125}, "with_a_coefficient_of_at_least_100_microvolt_per_K": {"highest_power_factor_over_relaxation_time_1e10_W_per_m_K2_s": {"600 K": 12}, "doping_at_that_power_factor_per_cm3": {"600 K": 4e+20}, "seebeck_coefficient_at_that_power_factor_microvolt_per_K": {"600 K": 102}}, "gap_of_these_bands_eV": 0.5}, "structure": {"cell": {"a": 8.215, "b": 7.454, "c": 6.353, "beta": 129.07}, "sites": [["Cu", "2a", 0, 0, 0], ["Cu", "4b", 0.1694, 0.282, 0.5932], ["P", "2a", 0.6441, 0, 0.1264], ["O", "2a", 0.5835, 0, 0.31], ["Se", "2a", 0.9981, 0, 0.364], ["Se", "4b", 0.0346, 0.264, 0.8372]], "relaxed_in": "r²SCAN", "starting_structure": "a calculated one from the Open Quantum Materials Database"}, "ground_state": {"method": "r²SCAN", "program": "dft", "energy_above_hull_meV_per_atom": 122, "magnetic_order": "none"}, "notes_on_the_results": {"notes": ["The undoped crystal's own electrons and holes change the coefficient by 10 μV/K or more up to 10¹⁸ per cm³ at 600 K and up to 10¹⁹ at 900 K, and the second set's often at heavier doping and lower temperature too. Those values, of which some even have their sign reversed, hang on the gap, and on giving electrons and holes the same relaxation time. r²SCAN usually makes a gap too narrow. HSE06 gives these bands a gap of 1.28 eV.", "The bands have a gap of 0.50 eV, against a gap of 0.49 eV without spin–orbit coupling.", "Within 0.3 eV of their top, the valence bands have maxima at the zone-boundary point k = (1, 0, −0.5) (one valley). Here k is in the reciprocal axes of the conventional cell. Valleys with a barrier of under 15 meV between them count as one.", "The highest power factor is sought among the dopings of 10¹⁷ to 10²¹ per cm³ that give the coefficient the carriers' own sign, and leave the Fermi level within 0.5 eV of the gap. At 600 K its coefficient is under 100 μV/K in size, so the carriers' own conduction of heat would leave a poor thermoelectric."]}, "run_times": {"this_property": ["r²SCAN+SOC single point with band energies, 4 runs (8 atoms, 120 k-points): from 24 s (bands at 76 k-points) to 35 s (bands at 124 k-points) on 16 vCPUs (AMD EPYC), summing to 1.9 min.", "BoltzTraP2, band interpolation and Boltzmann transport (8 atoms, 10 bands, 335 irreducible k-points): 23 s on 4 vCPUs (AMD EPYC).", "BoltzTraP2, band interpolation and search for valleys (8 atoms, 10 bands, 335 irreducible k-points): 15 s on 4 vCPUs (AMD EPYC).", "Together these used 33 vCPU-minutes."]}}